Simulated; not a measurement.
{"formula": "HfAt2O7", "space_group": "Cmcm", "property": "relaxed structure and formation energy", "method": {"name": "r²SCAN", "program": "our DFT code", "known_error": "On oxides and halides in our tests, it missed measured formation enthalpies by 0.07 eV per atom and volumes by 1% on average."}, "notes": ["A learned potential took the relaxation's first steps, and DFT finished it. No distortion of lower symmetry was looked for, except any that an order of spins or orbitals brings, so the crystal may be unstable against one.", "The values with spin–orbit coupling rest on a further run, with no atom moved. All the others leave it out. In our tests on six compounds, our DFT code and VASP differed by 0.01 eV per atom on average in the coupling's effect on the formation energy.", "The hull is built from a list of measured and predicted phases of these elements, in the same method. Most of those were relaxed by a learned potential and then loosely by DFT, which in a few left the potential's cell as it was.", "A label such as O1 counts that element's sites, in the structure's order.", "Our list of phases has no other structure of this formula, so none was compared.", "Nearly all the compounds of At from which the hull is built are copies of like elements' compounds, so a missing competing phase is likelier than usual.", "Spin–orbit coupling, left out unless a result names it, is strong in At. In our r²SCAN tests it raised four astatides' formation energies by 0.2 eV per At atom, lowered KAtF₄'s by as much, and narrowed the astatides' gaps by up to 0.9 eV.", "Astatine has no stable isotope, so this crystal is radioactive.", "The gap in r²SCAN is typically 20 to 30% too narrow, by our tests.", "With spin–orbit coupling a gap in r²SCAN is usually too narrow, so it needn't be nearer the real one than the gap without."], "structure": {"cell": {"a": 10.647, "b": 7.989, "c": 7.452}, "sites": [["Hf", "4a", 0, 0, 0], ["At", "8g", 0.2408, 0.2619, 0.25], ["O", "4c", 0, 0.0954, 0.25], ["O", "8g", 0.1906, 0.5337, 0.25], ["O", "16h", 0.1397, 0.1787, 0.5543]], "relaxed_in": "r²SCAN", "before_relaxation": {"source": "a guess, made by putting other elements into another crystal's structure, with its cell estimated from like compounds, by learned potentials and a fit to DFT's volumes", "space_group": "Cmcm", "cell": {"a": 10.583, "b": 7.991, "c": 7.499}, "sites": [["Hf", "4a", 0, 0, 0], ["At", "8g", 0.2349, 0.2831, 0.25], ["O", "4c", 0, 0.0877, 0.25], ["O", "8g", 0.1741, 0.5144, 0.25], ["O", "16h", 0.1394, 0.1797, 0.5529]]}}, "values": {"formation_energy_eV_per_atom": -1.349, "energy_above_hull_meV_per_atom": 23, "band_gap_eV": 3.3, "gap_is_direct": true, "least_direct_gap_eV": 3.3, "density_g_per_cm3": 7.44, "volume_Å3_per_atom": 15.85, "magnetic_order": "none", "formation_energy_with_spin_orbit_eV_per_atom": -1.232, "band_gap_with_spin_orbit_eV": 2.39, "least_direct_gap_with_spin_orbit_eV": 2.47, "dimensions_of_bonding": 3, "is_polar": false, "nearest_neighbours_Å": {"At–O": 1.96, "Hf–O": 2.01}, "neighbours": {"Hf": "6 O (2 at 2.01 and 4 at 2.10 Å) [HfO₆ octahedron, angles 85 to 95°]", "At": "6 O (3 at 1.96 to 1.99, 1 at 2.24 and 2 at 2.60 Å)", "O1": "2 Hf at 2.01 Å (136° apart)", "O2": "2 At at 1.96 and 2.24 Å (144° apart)", "O3": "2 At at 1.99 and 2.60 Å and 1 Hf at 2.10 Å"}, "shortest_distances_of_other_pairs_Å": {"Hf–Hf": 3.73}, "lowest_mixture_of_other_formulas": [{"formula": "At2O5", "space_group": "P2_1/c", "share_of_atoms": 0.7, "formation_energy_eV_per_atom": -0.33, "structure_is_by_analogy": true}, {"formula": "HfO2", "space_group": "P2_1/c", "share_of_atoms": 0.3, "formation_energy_eV_per_atom": -3.802, "structure_is_from": "the Materials Project"}], "energy_above_that_mixture_meV_per_atom": 23}, "notes_on_the_results": {"notes": ["Through its 6 O, Hf shares corners with 2 Hf (Hf–O–Hf 136°) and 8 At. Through its 6 O, At shares edges with 2 At, and corners with 4 Hf and 2 At (At–O–At 144°).", "The formation energy is relative to hcp Hf, solid At₂ (a calculated form, as the solid has never been made) and O₂ molecules.", "No moments survive from a start with parallel spins.", "The band gap is direct, at a point near k = (0, 0, 0.25). The valence bands are as high at Γ, to within 0.01 eV. Here k is in the reciprocal axes of the conventional cell."]}, "run_times": {"relaxation_and_ground_state": ["The learned potential PET-MAD, first guess at the structure, which DFT may not use (20 atoms): 17 s on 4 vCPUs (AMD EPYC).", "Our DFT code, r²SCAN single point, 3 runs (20 atoms): from 7 s (3×3×3 k-mesh) to 29 s (36 k-points, spin-polarised) on 4 vCPUs (AMD EPYC), summing to 57 s.", "Our DFT code, r²SCAN relaxation (20 atoms, 36 k-points, 19 steps): 49 s on 16 vCPUs (AMD EPYC).", "Our DFT code, r²SCAN single point with band energies (20 atoms, 36 k-points, bands at 53 k-points): 8 s on 16 vCPUs (AMD EPYC).", "Our DFT code, r²SCAN single point with band energies (20 atoms, 36 k-points, bands at 12 k-points): 12 s on 4 vCPUs (AMD EPYC).", "Our DFT code, r²SCAN+SOC single point with band energies, 2 runs (20 atoms, 3×3×3 k-mesh): 38 s (bands at 9 k-points) and 5.9 min (with a search for the band edges over many further k-points) on 16 vCPUs (AMD EPYC).", "Together these used 2.1 vCPU-hours."]}}